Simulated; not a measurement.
{"formula": "Zr2Ti2BiAs", "space_group": "I4mm", "property": "plasma frequency and Fermi velocity", "method": {"name": "r²SCAN", "program": "The DFT code and BoltzTraP2 26.3.1", "known_error": "In our tests on 28 metals, its plasma frequencies missed the measured ones by 13% in the median and were mostly too high, most of all in the magnets Fe and FeSn, at 1.7 and 2.6 times the measured."}, "notes": ["BoltzTraP2 interpolated the bands from 5330 irreducible k-points. The sums over the Fermi surface are at 300 K, without spin–orbit coupling. The plasma frequency is Drude's, unscreened. All electrons are taken to have one mean free path λ, which isn't calculated. Correlations that make electrons heavier are left out.", "These are the figures of the magnetic order that is given, and can change much with that order."], "caution": "The crystal's structure or ground state is in some doubt; see the notes after the results.", "values": {"plasma_frequency_eV": 2.05, "rms_fermi_velocity_1e5_m_per_s": 2.31, "resistivity_times_mean_free_path_1e-16_ohm_m2": 31.0, "lowest_plasma_frequency_eV": 1.4, "highest_plasma_frequency_eV": 2.3, "resistivity_times_mean_free_path_along_best_axis_1e-16_ohm_m2": 24.7, "resistivity_times_mean_free_path_along_worst_axis_1e-16_ohm_m2": 63.3}, "structure": {"cell": {"a": 3.907, "c": 15.523}, "sites": [["Zr", "2a", 0, 0, 0], ["Zr", "2a", 0, 0, 0.3628], ["Ti", "4b", 0, 0.5, 0.1641], ["Bi", "2a", 0, 0, 0.8022], ["As", "2a", 0, 0, 0.5432]], "relaxed_in": "r²SCAN", "starting_structure": "a calculated one from the Open Quantum Materials Database"}, "ground_state": {"method": "r²SCAN", "program": "dft", "energy_above_hull_meV_per_atom": 36, "magnetic_order": "antiferromagnetic", "kind_of_order_is_decided_in_this_method": false}, "notes_on_the_results": {"notes": ["The plasma frequency is 2.30 eV in the ab plane and 1.40 along c, with a root mean square of 2.05. On their own k-mesh, these sums have 0.60 states per eV and atom at the Fermi level.", "The resistivity times λ is 24.7 × 10⁻¹⁶ Ω m² in the ab plane and 63.3 along c, with a harmonic mean of 31.0.", "The remaining notes are on the crystal's structure and ground state.", "The magnetic order is undecided, since the lowest states are too close to rank with confidence. Only some starts reach its moments, and DFT often gives such a metal moments that the real one lacks, so this one's may not be real.", "In its magnetic order, a distortion strains the crystal by up to 0.3% and shifts atoms by up to 0.01 Å, which is averaged out in the structure that is given."]}, "run_times": {"this_property": ["r²SCAN single point with band energies, 17 runs (12 atoms, 400 k-points, spin-polarised): from 64 s (bands at 86 k-points) to 2.5 min (bands at 762 k-points) on 16 vCPUs (AMD EPYC), summing to 35 min.", "BoltzTraP2, band interpolation and Boltzmann transport, 4 runs (12 atoms): from 4 s (12 bands, 86 irreducible k-points) to 21 s (14 bands, 1,897 irreducible k-points) on 4 vCPUs (AMD EPYC), summing to 34 s.", "BoltzTraP2, band interpolation and Boltzmann transport (12 atoms, 14 bands, 5,330 irreducible k-points): 61 s on 32 vCPUs (Intel Xeon).", "Together these used 10 vCPU-hours."]}}